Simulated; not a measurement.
{"film": "amorphous In–Zn oxide (In:Zn = 2:1)", "defect": "one F in place of an O", "series": "F atoms in place of O in amorphous In–Zn oxide (In:Zn = 2:1), from site to site", "method": "Plane-wave PAW DFT in our DFT code, at the one k-point (¼, ¼, ¼) and at the film's own fixed lattice. r²SCAN found the structures, with the middle of a smooth cutoff at 330 eV in the searches and then at 540 eV. HSE06, DD-PBE0 and HISS are single points at those structures, at 510 eV. DD-PBE0 has 1/ε∞ = 0.246 of exact exchange, by the film's calculated ε∞, and HISS is a double range-separated hybrid. An even number of electrons was relaxed without spin, and then tested for a lower magnetic state in r²SCAN, but not in the hybrids. \"HSE06, relaxed\" is no single point, but has each structure converged again in HSE06. At each charge DFT relaxed starting structures about the site. Where a first round of those gave a form of the wanted sort, with an even number of electrons, a learned potential proposed more. The lowest form of that sort was taken, which needn't be the lowest in the cell. Where hops were searched, it then settled, step by step, into any lower minimum that it reaches with its charge kept, either over less than 0.2 eV or, if that minimum is no hop away, by a way no higher than its lowest hop. The film wasn't annealed about it. At +1 it's the ion F⁻ at the chosen O's site, or within 2.5 Å of it. At −1, r²SCAN searched for a form that traps two further electrons on metals, of which one lies within 4.2 Å of that site or of the ion. Where there is none, or the level (+1/−1) lies over the conduction edge, it's a shallow donor as far as this search shows, and any such trap is at most metastable. Its starts had the ion at or beside its site, so that form and level are for an ion that has had no time to diffuse away. Parting into a neutral vacancy and a distant ion is often lower, and is estimated apart, where both were calculated. That adds the vacancy's formation energy to that of the added ion that is its cell's lowest in r²SCAN, with no interaction or barrier. Charge 0 wasn't searched, since all three traps of one electron that we tested gave it to the band in a larger cell. A formation energy has the Fermi level at the same method's conduction edge, counts F from ½F₂ and O from ½O₂ at rest, and has Kumagai and Oba's correction for a charge's images. A level (q/q′) is the Fermi level at which those charges' lowest forms tie. Unless they say otherwise, levels are counted from the same method's conduction edge in the perfect cell, with its atoms at rest, so a positive one is in the band. The valence edge is that cell's highest filled level, and a level under it means that the holes would rather be in the band. Two charges' forms may lie at different places, and what is calculated from both then includes the energy of that move. The edges are from a 2×2×2 mesh through Γ. Electrons that spread over more than a quarter of the atoms are the band's, and give no value. Atoms' charges and spins, lengths and harmonic wavenumbers are r²SCAN's, the last with all but the defect's own atoms held. A free energy adds the ideal gases, those atoms' modes and an O₂'s spin states, less the chosen O's three modes for each O of the film that those atoms include or replace, and no other change in the film's vibrations or edges. To see whether the glass itself had relaxed, each of r²SCAN's forms was undone and relaxed, which can miss a gain. A form one hop away wasn't, and may include one. It's the end of a hop that was recorded, and others may end lower. In, Ga and Zn count as bonded to O, F or N within 2.65, 2.35 and 2.5 Å, and to Cl within 0.35 more. Two anions are bonded within 2.1 Å, or 2.3 with Cl. A metal's count of O leaves out an added O₂. Its bond to O is broken or made if it passes that length by 0.15 Å on both sides. Coordinates are in Å from the middle of the defect's anions, or from the O that has most of a lone hole, as are a form's distances to the chosen site and to other forms. The film's change leaves out any atom that is added or taken out, with its bonds.", "film's_making": "The film is modelled by 8 cubic, periodic and stoichiometric cells of 168 atoms, with no surface and no hydrogen of their own. A learned potential cooled each from a melt, at 30 K/ps from 1,900 to 700 K, at no pressure. Most compositions were cooled more slowly, but those like this one then tend to crystallise. r²SCAN relaxed the cells to zero pressure, though a cube keeps a shear stress of about 1 GPa, and aged them: it put a vacancy (neutral, and +2) or a proton at each O, or a hydride beside each metal atom, relaxed, undid that and relaxed again, and kept any form that was over 0.04 eV lower with no O–O or metal–metal bond. A wider search can still find lower ones. A sputtered or ALD film isn't made so, and its structure may differ.", "known_errors": "At 30 sites of ten such defects in three compositions, r²SCAN's search was repeated with up to twice the starts and other random shakes. Of their 55 forms, 51 kept their energy within 0.05 eV. The other four differed by 0.3 to 0.5 eV (20 to 35% of r²SCAN's mean gap), two each way, so a search can miss a lower form. The two that fell were among the five traps beside F or Cl, so the level (+1/−1) may well be too high, there by 0.15 eV. In cells four times as large, relaxed again in r²SCAN at the lower cutoff and with no new search, 55 formation energies moved by 0.13 eV, and 39 levels by 0.12 (root mean squares; both about 9% of that gap). Those of charged added O, of two holes and of two trapped electrons moved by up to 0.5. At the same structures, 16 r²SCAN levels differed in VASP by 0.04 eV, and 47 formation energies by 0.08 (root mean squares; 3 and 6% of that gap). From each method's conduction edge, 27 two-electron levels of added O, and of N, F or Cl in an O's place, lay on average 0.60 eV higher in r²SCAN than in the RPA with G₀W₀'s edge, and 0.42 higher in HSE06 (20 and 14% of G₀W₀'s gap). DD-PBE0's and HISS's differed from the RPA's by 2 and 4% of it (root mean squares).", "lab_check": "No energy or level of this defect in an amorphous film was compared with a measurement, so those and their trends with composition are unchecked. In crystals, the enthalpies of making ZnF₂ and GaF₃ from their metals' oxides and F₂, with O₂ given off, were compared with measured ones, at 298 K and with r²SCAN's harmonic modes. HSE06's were 2.5% off (0.05 eV for each F; a root mean square), within our bar of 0.2 eV, r²SCAN's and DD-PBE0's 3%, and HISS's 6%. In crystalline In₂O₃ and ZnO, r²SCAN's search found no form that traps further electrons. That agrees with measured films of In₂O₃ and (Mg,Zn)O, in which F is a shallow donor, though most of their F gives no carrier. HSE06's gap of amorphous InGaZnO₄ is 21% under measured ones, and DD-PBE0's and HISS's are 8 to 9% over.", "cell": {"atoms": "In48 Zn24 O96", "side_Å": 12.98, "film's_density_g/cm³": 6.48}, "site": "cell 5, site 156 (In4), an O that was chosen at random, apart from its cell's others", "that_O_in_the_perfect_film": {"its_metals_(and_how_many_O_each_has)": "In at 2.07 Å (5 O), In at 2.15 Å (6 O), In at 2.23 Å (6 O), In at 2.52 Å (6 O)", "Bader_charge_e": -1.29, "electron's_potential_energy_over_the_mean_at_O_eV": -0.0, "atoms_within_3.5_Å_of_it_xyz": "O 0.00 0.00 0.00; In -1.38 1.45 -0.52; In 0.75 -1.74 -1.01; In 1.79 0.52 1.22; In -0.54 -1.25 2.12; O -0.44 -2.62 0.59; O 0.11 0.72 2.67; O 2.60 -0.99 -0.09; O 1.27 2.62 0.83; O -0.50 -1.99 -2.72; O -3.33 0.71 0.24; O -0.30 2.97 -1.68; O -1.83 2.80 0.97"}, "cell's_gap_eV": {"r²SCAN": 0.92, "HSE06": 1.98, "DD-PBE0": 2.63, "HISS": 2.87, "HSE06, relaxed": 2.05}, "calculated_static_permittivity_in_the_correction": 14.2, "charges": [{"charge": "+1", "starting_structures": "26", "it_is": "a fluoride ion", "its_anions": [{"atom": "F", "its_metals_(and_how_many_O_each_has)": "In at 2.08 Å (4 O), In at 2.25 Å (5 O)", "Bader_charge_e": -0.8}], "from_the_chosen_site_Å": 0.5, "film's_change": {"furthest_move": "O by 0.87 Å", "move_over_0.5_Å": "1 O and 1 In", "bonds_broken": "2 In–O", "bonds_made": "1 In–O"}, "atoms_within_3.5_Å_xyz": "F 0.00 0.00 0.00; In -1.42 1.52 -0.14; In 0.83 -2.00 -0.61; In 1.92 0.31 1.80; O 2.44 -1.21 0.49; O -0.37 -2.63 1.03; O 1.34 2.38 1.30; O 0.15 0.42 3.01; O -0.21 2.90 -1.25; O -2.36 0.96 -1.91; In -0.55 -1.54 2.74; O -0.39 -2.23 -2.31; O -3.20 0.63 0.70", "its_own_atoms'_wavenumbers_cm⁻¹": [444, 177, 133], "formation_energy_eV": {"r²SCAN": -1.72, "HSE06": -1.53, "DD-PBE0": -1.25, "HISS": -1.21, "HSE06, relaxed": -1.51}, "of_which_the_images'_correction_in_r²SCAN_eV": 0.11, "to_add_for_a_free_energy_eV": {"against": "1 bar of F₂ and 0.2 bar of O₂", "100 °C": -0.08}}, {"charge": "−1", "starting_structures": "45, of which 37 shared their charge with a band, or had no bond to hold it", "it_is": "a fluoride ion, with two electrons trapped near it", "its_anions": [{"atom": "F", "its_metals_(and_how_many_O_each_has)": "Zn at 2.01 Å (4 O), In at 2.21 Å (3 O)", "Bader_charge_e": -0.81}], "trapped_electrons": {"of_the_highest_filled_level": "In with 4 O has 21% (and gains 0.61 e), In with 3 O has 15% (and gains 0.46 e)", "closest_of_those_metals": "In–In at 2.84 Å, against 3.87 in the perfect film"}, "from_the_chosen_site_Å": 2.43, "film's_change": {"furthest_move": "O by 0.96 Å", "move_over_0.5_Å": "3 O and 2 In", "bonds_broken": "4 In–O", "bonds_made": "2 In–O and 1 Zn–O"}, "atoms_within_3.5_Å_xyz": "F 0.00 0.00 0.00; Zn -0.77 1.28 -1.36; In -1.02 -1.75 0.89; O -0.28 -0.10 -2.69; O -1.66 2.23 0.25; O 0.81 -1.91 1.91; O 2.73 0.30 -0.63; In -2.64 0.54 1.37; In 1.97 -0.89 -2.16; O -1.72 -2.54 -0.93; O 1.54 -2.73 -0.88; O -0.05 1.69 2.79; O 0.79 2.46 -1.99; Zn -0.31 3.08 1.32; In 0.53 -0.37 3.31", "its_own_atoms'_wavenumbers_cm⁻¹": [351, 234, 160], "trapped_electrons'_Kohn–Sham_level_from_the_conduction_edge_eV": {"r²SCAN": -0.23, "HSE06": -0.79, "DD-PBE0": -1.41, "HISS": -1.33, "HSE06, relaxed": -0.87}, "formation_energy_eV": {"r²SCAN": 0.78, "HSE06": 0.6, "DD-PBE0": 0.31, "HISS": 0.31, "HSE06, relaxed": 0.57}, "of_which_the_images'_correction_in_r²SCAN_eV": 0.08, "to_add_for_a_free_energy_eV": {"against": "1 bar of F₂ and 0.2 bar of O₂", "100 °C": -0.07}}], "between_the_charges'_forms_in_r²SCAN_Å": {"+1 and −1": 2.1}, "levels_from_the_conduction_edge_eV": {"(+1/−1)": {"r²SCAN": 1.25, "HSE06": 1.06, "DD-PBE0": 0.78, "HISS": 0.76, "HSE06, relaxed": 1.04}}, "stablest_of_these_charges_at_the_conduction_edge,_before_any_hop": {"r²SCAN": "+1", "HSE06": "+1", "DD-PBE0": "+1", "HISS": "+1", "HSE06, relaxed": "+1"}, "those_methods_agree_on_it": true, "formation_energy_of_this_site's_bare_vacancy,_before_any_settling_elsewhere,_by_charge_eV": {"+2": {"r²SCAN": 2.88, "HSE06": 2.97, "DD-PBE0": 3.56, "HISS": 4.07, "HSE06, relaxed": 3.0}, "0": {"r²SCAN": 2.98, "HSE06": 2.7, "DD-PBE0": 2.71, "HISS": 2.99, "HSE06, relaxed": 2.7}}, "energy_of_filling_it_from_½F₂,_with_electrons_at_the_conduction_edge_eV": {"from charge 0 to +1": {"r²SCAN": -4.7, "HSE06": -4.23, "DD-PBE0": -3.95, "HISS": -4.2, "HSE06, relaxed": -4.21}, "from charge +2 to +1": {"r²SCAN": -4.6, "HSE06": -4.5, "DD-PBE0": -4.81, "HISS": -5.28, "HSE06, relaxed": -4.51}}, "if_it_parts_into_that_vacancy_and_a_distant_ion": {"added_ions_compared_in_this_cell": 2, "formation_energy_of_the_lowest_at_−1_eV": {"r²SCAN": -3.02, "HSE06": -3.04, "DD-PBE0": -3.33, "HISS": -3.83, "HSE06, relaxed": -3.08}, "its_sum_with_the_neutral_vacancy's_eV": {"r²SCAN": -0.05, "HSE06": -0.34, "DD-PBE0": -0.63, "HISS": -0.84, "HSE06, relaxed": -0.38}, "that_sum_over_the_searched_form_at_−1_eV": {"r²SCAN": -0.83, "HSE06": -0.93, "DD-PBE0": -0.93, "HISS": -1.15, "HSE06, relaxed": -0.95}, "level_(+1/−1)_with_that_sum,_from_the_conduction_edge_eV": {"r²SCAN": 0.84, "HSE06": 0.6, "DD-PBE0": 0.31, "HISS": 0.19, "HSE06, relaxed": 0.57}}, "notes": ["At charge −1 the ion lies 2.4 Å from its site, so that form may be better seen as an added ion near a neutral vacancy.", "At charge −1, in r²SCAN, the highest filled level lies over the conduction edge or within 0.3 eV of it, so in a larger cell the band may take its electrons.", "In r²SCAN, HSE06, DD-PBE0, HISS and relaxed HSE06 it's a shallow donor here, unless the ion can leave its site behind, and this form at −1 is at most metastable."], "note_on_the_runs": "A run of rough relaxations has up to four, with the time of all and the steps of the longest.", "run_times": ["rough r²SCAN relaxations of a search, in our DFT code, 30 runs (168 atoms): 60 to 2,370 s each on 4 vCPUs (AMD EPYC, Intel Xeon).", "relaxations with a learned potential, and not DFT (168 atoms): 7 s on one shared H100.", "r²SCAN relaxation and single point, in our DFT code, 5 runs (168 atoms): 171 to 358 s each on 8 vCPUs (AMD EPYC, Intel Xeon).", "single points in HSE06, DD-PBE0, HISS, with the search for lower states, in our DFT code, 2 runs (168 atoms): 43 to 70 s each on one H100.", "HSE06 relaxation and single point, in our DFT code, 2 runs (168 atoms): 28 to 34 s each on one H100.", "r²SCAN force constants by finite differences, in our DFT code, 3 runs (168 atoms): 163 to 255 s each on 8 vCPUs (AMD EPYC).", "the molecule F₂ in each method, with its modes, in our DFT code (2 atoms): 208 s on 8 vCPUs (AMD EPYC 9755).", "the molecule O₂ in each method, in our DFT code (2 atoms): 246 s on 8 vCPUs (AMD EPYC).", "single points in HSE06, DD-PBE0, HISS, with the search for lower states, in our DFT code (168 atoms): 37 s on one H200.", "HSE06 relaxation and single point, in our DFT code (168 atoms): 25 s on one H200.", "single points in r²SCAN, HSE06, DD-PBE0, HISS, with the search for lower states, in our DFT code (168 atoms): 121 s on one H200.", "single points in HSE06, with the search for lower states, in our DFT code (168 atoms): 36 s on one H200."]}